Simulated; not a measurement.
{"formula": "PdCuAg2", "space_group": "P4/mmm", "property": "electric field gradients and quadrupole couplings", "method": {"name": "r²SCAN", "program": "our DFT code", "known_error": "In our tests on 74 crystals, 83 quadrupole couplings of various elements lay typically 10% from the measured ones, and within 25% four times in five, though small ones can be far off."}, "notes": ["The gradients are for atoms at rest. Vzz is the tensor's principal value of largest size. A coupling is the size of eQVzz/h, for the isotope's tabulated quadrupole moment Q (Stone, IAEA, INDC(NDS)-0833, 2021).", "The gradient at Pd is what is left of large parts that cancel. In our repeats of gradients over 0.3 × 10²¹ V/m² that passed our other checks, our DFT code's and VASP's sizes differed by over a quarter at 3 of 36 sites of Pd and 12 of 55 of Pt."], "caution": "Some of these results are doubtful; see the notes after them.", "structure": {"cell": {"a": 3.9, "c": 4.01}, "sites": [["Pd", "1a", 0, 0, 0], ["Cu", "1c", 0.5, 0.5, 0], ["Ag", "2e", 0, 0.5, 0.5]], "relaxed_in": "r²SCAN", "starting_structure": "a calculated one from the Alexandria database"}, "values": {"sites": {"Pd": {"Vzz_1e21_V_per_m2": -1.49, "asymmetry": 0.0, "isotope": "105Pd", "quadrupole_coupling_size_MHz": 23.8, "highest_NQR_line_MHz": 7.14}, "Cu": {"Vzz_1e21_V_per_m2": 1.81, "asymmetry": 0.0, "Vzz_axis": "along c", "isotope": "63Cu", "quadrupole_coupling_size_MHz": 9.62, "highest_NQR_line_MHz": 4.81}, "Ag": {"Vzz_1e21_V_per_m2": 3.98, "asymmetry": 0.1}}}, "ground_state": {"method": "r²SCAN", "program": "our DFT code", "energy_above_hull_meV_per_atom": 70, "magnetic_order": "none"}, "notes_on_the_results": {"notes": ["By Löwdin's projections, Cu's d orbitals hold 9.83 electrons, and dxy + dx²−y² − (dxz + dyz)/2 − dz² is 0.00, with z along the axis of Vzz. These counts move charge from anions to cations, so they compare only between sites with like neighbours, and to about 0.03 electron. A positive imbalance makes Vzz more positive, but uneven p orbitals, which aren't counted, often outweigh it.", "At Pd and Ag, a coarser mesh of k-points may change the gradient by up to a quarter, or by 0.04 × 10²¹ V/m² where it is small."]}, "run_times": {"this_property": ["Our DFT code, r²SCAN single point with electric field gradients (4 atoms, 16,000 k-points): 34 s on 16 vCPUs (Intel Xeon).", "Our DFT code, r²SCAN single point with electric field gradients (4 atoms, 6,300 k-points): 38 s on 4 vCPUs (Intel Xeon).", "Our DFT code, r²SCAN single point (4 atoms, 3,528 k-points): 42 s on 4 vCPUs (Intel Xeon).", "Together these used 14 vCPU-minutes."]}}